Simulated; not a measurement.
{"formula": "SrTa2V2O11", "space_group": "Cm", "property": "surface energy and band edges", "of": {"face": "(1 1 2)", "terminations": ["O, with O at 0.57 Å and O at 1.15 Å beneath it as cut", "O, with O at 0.80 Å and VO2 at 1.15 Å beneath it as cut"]}, "method": {"name": "r²SCAN on a slab", "program": "dft"}, "notes": ["The cut isn't flat, but goes round some atoms.", "The cut breaks 7.6 Sr–O (2.58 to 2.94 Å) and 3.8 Ta–O (1.90 to 2.05 Å) bonds per nm², for the two new faces together.", "The slab's two sides differ, so its energy and stress are their means, and any pair of numbers is in the order of the terminations.", "The slab is bare and stoichiometric. A learned potential (PET-OMat) chose its cut.", "The values leave out spin–orbit coupling.", "The remaining notes are on the crystal's structure and ground state.", "In our tests on thirteen oxides of pentavalent V, the gap in r²SCAN was from 13% narrower than the measured one to 30% wider, and more often wider."], "caution": "Some of these results are doubtful; see the notes after them.", "structure": {"cell": {"a": 9.527, "b": 5.549, "c": 9.514, "beta": 109.22}, "sites": [["Sr", "2a", 0, 0, 0], ["Ta", "2a", 0.0859, 0, 0.3893], ["Ta", "2a", 0.8267, 0, 0.6119], ["V", "2a", 0.3656, 0, 0.1852], ["V", "2a", 0.5732, 0, 0.8155], ["O", "2a", 0.2314, 0, 0.2703], ["O", "2a", 0.2725, 0, 1.0067], ["O", "2a", 0.5995, 0, -0.0059], ["O", "2a", 0.746, 0, 0.7883], ["O", "2a", 0.9286, 0, 0.4703], ["O", "4b", 0.1931, 0.2504, 0.5156], ["O", "4b", 0.4743, 0.2596, 0.2268], ["O", "4b", 0.4739, 0.2594, 0.7453]], "relaxed_in": "r²SCAN", "starting_structure": "a calculated one from the Open Quantum Materials Database", "slab": {"atoms": 96, "thickness_A": 18.0, "surface_cell": {"a": 5.51, "b": 14.57, "gamma": 79.6}}}, "values": {"mean_surface_energy_J_per_m2": null, "ionisation_energy_eV": null, "electron_affinity_eV": null}, "ground_state": {"method": "r²SCAN", "program": "dft", "energy_above_hull_meV_per_atom": 0, "magnetic_order": "none"}, "notes_on_the_results": {"notes": ["As cut, the slab has an electric field inside, from a polar cut or from charge that passes between its sides, and it wasn't relaxed. Another termination of this face needn't have one. Such a field tilts a slab's levels, and makes its energy depend on its thickness. So its figures are unreliable, and none is given as a value."], "on_the_method": {"known_error": "None applies, since it gives no value."}}, "run_times": {"this_property": ["The learned potential PET-OMat, first guess at the structure, which DFT may not use (16 atoms): 11 s on 4 vCPUs (AMD EPYC).", "The learned potential PET-OMat, screening and relaxations of candidate slabs, 4 runs (at most 128 atoms): from 4.5 min (1 face) to 24 min (13 faces) on 16 vCPUs (AMD EPYC), summing to 44 min.", "r²SCAN single point, 16 runs: from 14 s (32 atoms, 36 k-points) to 6.5 min (96 atoms, 40 k-points, cell with vacuum) on 16 vCPUs (AMD EPYC), summing to 31 min.", "r²SCAN single point, 3 runs (16 atoms): from 24 s (64 k-points) to 27 s (72 k-points) on 4 vCPUs (AMD EPYC), summing to 76 s.", "r²SCAN relaxation in a fixed cell, 4 runs (6 k-points, cell with vacuum): from 31 s (48 atoms, 8 steps) to 1.8 min (80 atoms, 13 steps) on 16 vCPUs (AMD EPYC), summing to 4.4 min.", "r²SCAN single point with band energies, 2 runs (12 k-points, bands at 22 k-points, cell with vacuum): 2.2 min (80 atoms) and 2.5 min (96 atoms) on 16 vCPUs (AMD EPYC).", "r²SCAN single point with band energies, 2 runs (16 atoms, bands at 1 k-point): 12 s (24 k-points) and 14 s (32 k-points) on 4 vCPUs (AMD EPYC).", "HSE06 single point with band energies (16 atoms, 24 k-points, bands at 1 k-point): 32 s on 16 vCPUs (AMD EPYC).", "HSE06 single point (64 atoms, 6 k-points, cell with vacuum): 27 min on 16 vCPUs (AMD EPYC).", "Together these used 30 vCPU-hours.", "These runs were for 4 cuts of its faces together."]}}